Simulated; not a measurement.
{"formula": "NaFeF3", "space_group": "Cmcm", "property": "electric field gradients and quadrupole couplings", "method": {"name": "r²SCAN+U (U = 2.5 eV on Fe)", "program": "dft", "known_error": "In our tests on 74 crystals, none a known magnet or with a U, 83 quadrupole couplings lay typically 10% from the measured ones, but small ones can be far off, and in four salts with nearly degenerate d orbitals Fe's Mössbauer splittings were mostly 1.6 to 3 times too large."}, "notes": ["The gradients are for atoms at rest. Vzz is the tensor's principal value of largest size. A coupling is the size of eQVzz/h, for the isotope's tabulated quadrupole moment Q (Stone, IAEA, INDC(NDS)-0833, 2021). A site's number counts its element's sites in the structure's order.", "The gradients are those of the magnetic state, whose order, uneven filling of the orbitals or slight distortion can give a site a gradient or an asymmetry that the structure's symmetry forbids. Where it makes a site's atoms differ, the largest is given. An NQR line leaves out the hyperfine field of that order, which would split it.", "The remaining notes are on the crystal's structure and ground state.", "The measured crystal that matches it was made under high pressure, and may be only metastable at normal pressure.", "In our tests on five chlorides and bromides, the gap in r²SCAN with a U was up to 1.5 eV too narrow. We have tested no fluoride, whose gap may be several eV too narrow.", "r²SCAN+U can choose the wrong magnetic order, or give one to a crystal that really has none."], "caution": "The crystal's structure or ground state is in some doubt; see the notes after the results.", "values": {"sites": {"Na": {"Vzz_1e21_V_per_m2": 0.23, "asymmetry": 0.75, "Vzz_axis": "along c", "isotope": "23Na", "quadrupole_coupling_size_MHz": 0.572, "highest_NQR_line_MHz": 0.311}, "Fe": {"Vzz_1e21_V_per_m2": 17.9, "asymmetry": 0.53}, "F1": {"Vzz_1e21_V_per_m2": 5.56, "asymmetry": 0.66}, "F2": {"Vzz_1e21_V_per_m2": -4.26, "asymmetry": 0.55}}}, "structure": {"cell": {"a": 3.123, "b": 10.176, "c": 7.372}, "sites": [["Na", "4c", 0, 0.25, 0.25], ["Fe", "4a", 0, 0, 0], ["F", "4c", 0, 0.9159, 0.25], ["F", "8f", 0, 0.3684, 0.5588]], "relaxed_in": "r²SCAN+U (U = 2.5 eV on Fe)", "starting_structure": "a measured one from the Crystallography Open Database"}, "ground_state": {"method": "r²SCAN+U", "program": "dft", "energy_above_hull_meV_per_atom": 5, "magnetic_order": "antiferromagnetic"}, "notes_on_the_results": {"notes": ["The remaining notes are on the crystal's structure and ground state.", "The electrons with a U may settle in several states, and this is the lowest that a search found in this cell."]}, "run_times": {"this_property": ["r²SCAN+U single point with electric field gradients (10 atoms, 400 k-points, spin-polarised): 17 s on 16 vCPUs (AMD EPYC)."]}}